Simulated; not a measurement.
{"fragment": "MoO2Cl2", "formula": "MoO2Cl2", "covered_by": "Si*, 19 in the cell, or 16.9 a nm²", "face": "Mo(110)", "about": "Part of a network of reactions for the thermal atomic layer deposition of Mo on itself. The slab was cut from the crystal at rev-vdW-DF2's lattice (a = 3.149 Å), and is 6.7 Å thick, with its lowest 50% of atoms held. In rev-vdW-DF2's tests of this slab with Cl, CO and an adatom, a finer k-mesh than the energies' moved an energy of adsorption by up to 0.03 eV (1.5%), a wider cell (where the site was the same) by 0.02 eV (0.8%), and more held layers by 0.02 eV (0.9%), where the percentages are of those energies' mean size. ", "method": "Plane-wave PAW DFT in our DFT code. rev-vdW-DF2 made the structures and vibrations, from starts that learned potentials proposed, and r²SCAN+rVV10, optB88-vdW and RPBE are single points on those structures. optB88-vdW is close kin to rev-vdW-DF2, so their agreement shows little. RPBE has no dispersion, so it binds large fragments too weakly, to the slab and to each other. A star marks what is adsorbed. Energies are electronic, with no zero-point energy unless they say so. PET-MAD ran with D3 dispersion. The slab is Mo64, with its lowest 32 atoms held, in a cell of 1.12 nm² by 27.5 Å, with a dipole correction. Its k-mesh is 2×2 shifted for structures and 3×3 for energies, which are extrapolated from a Gaussian smearing of 0.2 eV. Each energy had a search for lower electronic states. rev-vdW-DF2's also tested for a magnet, and the other methods have spin only where it found one. In a bond or a structure the slab's atoms are marked (s) and the layer's (l), and z is from the slab's highest atom under the layer alone. Atoms count as bonded within 1.22 times the sum of their covalent radii plus 0.1 Å, and hollows of different stacking aren't told apart. Wavenumbers are with the slab held still, so by the reduced mass the stretch of a bond to one of its atoms is too low, by up to about half where that atom is much the lighter. The layer is held still too, so the stretch of a heavy atom's bond to one of its light atoms can be several times too low. The layer serves as the surface. Its atoms stay near their places in the lowest arrangement found in which all touch the slab, and none of the slab's moves by over about 1.8 Å. Each energy is taken against that layer alone. Whatever the equation names is added to the whole layer. Whether such a layer would form, or last at a process's temperature, isn't tested here.", "the_layer_alone_in_rev-vdW-DF2": {"copies_by_their_bonds": {"Si to 3 Mo": 14, "no bond to the slab": 2, "Si to 4 Mo": 2, "Si to 1 Mo": 1}, "contacts_of_bonding_length_between_copies": {"Si–Si": 34}}, "known_errors": ["Against 9 binding energies of H, O and small molecules on Ru, Rh and Ir, derived from measurements, the mean absolute error was 0.33 eV (29% of the mean size) in rev-vdW-DF2, 0.49 (43%) in r²SCAN+rVV10, 0.33 (29%) in optB88-vdW and 0.29 (25%) in RPBE. In rev-vdW-DF2, all of them were too strong. RPBE's error is mostly that of NH₃ and two alkanes, which it binds too weakly or not at all. In rev-vdW-DF2, 7 differences between them of over 0.2 eV (0.61 on average) were 25% off, and 100% had the right sign. So rev-vdW-DF2 missed our pass mark (0.2 eV and 25%, with differences under 50% off and 85% right in sign). Trends between faces are barely tested. No measured case had a halogen, a precursor or a large ligand, or was on Mo or a compound.", "In all 26 whole reactions that were checked against tabulated enthalpies (of metal halides, carbonyls and RuO₄), all four methods put the way from the gaseous precursor to the film too far uphill, by a mean 1.6 to 1.9 eV a molecule (47% to 57% of the mean size). Their spread doesn't show this error, and how it's shared among the steps is unknown.", "That check is of clean faces. Among spectators only two values were checked, water's binding among O on Ru and CO's barrier to burning among O on Rh (with 0.44 of a layer, against the measured 0.5), and the mean absolute error was 0.18 eV (20% of the mean size) in rev-vdW-DF2, 0.33 (37%) in r²SCAN+rVV10, 0.18 (21%) in optB88-vdW and 0.27 (30%) in RPBE. These are too few for a pass.", "A lower arrangement may exist. A fragment that is no step's reactant has seldom had such a start.", "Of 161 random states and tops on covered faces, a search twice as long from another seed found one lower by over 0.1 eV for 29 (18%), by 1.12 eV at most, and only a higher one for 25. It found one for 1 of the 2 that had none.", "In 14 random cases with no spin in the narrower cells, VASP's r²SCAN+rVV10 gave the saddles' heights over their two ends within 0.008 eV of this program's on average (1.0% of their mean size), and 0.04 eV at worst."], "search": "The learned potential PET-MAD relaxed 112 starts, and then 96 changes to the lowest. The starts brought the free molecule down onto the layer, and as that could bond its centre to the surface, 72 more were docked. Another learned potential relaxed the lowest again, with more starts. DFT relaxed 5 of the proposed structures.", "reaction": "MoO2Cl2(g) → MoO2Cl2*", "its_energy_eV": {"covered": {"rev-vdW-DF2": -1.72, "r²SCAN+rVV10": -1.99, "optB88-vdW": -1.94, "RPBE": -0.3, "range": "1.69 eV, 114% of their mean size (0.27 eV without RPBE)", "signs": "agree"}, "clean": {"rev-vdW-DF2": -4.99, "r²SCAN+rVV10": -5.57, "optB88-vdW": -4.94, "RPBE": -2.88}}, "rise_from_the_clean_face_eV": {"rev-vdW-DF2": 3.27, "r²SCAN+rVV10": 3.58, "optB88-vdW": 3.0, "RPBE": 2.58, "range": "1.00 eV, 32% of their mean size (0.58 eV without RPBE)", "signs": "agree"}, "in_rev-vdW-DF2": {"bonded": "Mo to 2 Si; O to 2 Si", "bonded_on_the_clean_face": "Mo to 4 Mo; Cl to 3 Mo; Cl to 2 Mo; O to 3 Mo; O to 2 Mo", "bonds_to_the_slab_Å": {"Mo1–Si(l)": [2.63, 2.66], "O5–Si(l)": [1.72, 1.73]}, "own_bonds_Å": {"Mo1–Cl2": 2.33, "Mo1–Cl3": 2.34, "Mo1–O4": 1.68, "Mo1–O5": 2.46}, "bader_charge_e": -1.69, "bader_charges_e": {"Mo1": 1.71, "Cl2": -0.51, "Cl3": -0.51, "O4": -0.75, "O5": -1.62}, "work_function_eV": {"the_layer_alone": 4.85, "with_it": 5.43}, "moment_of_the_cell_μB": 0.47, "wavenumbers_cm-1": "50 54 60 88 101 109 130 197 207 285 315 346 515 561 964", "structure_Å": "Mo1 0.00 0.00 4.03; Cl2 1.65 -1.17 5.19; Cl3 0.10 2.16 4.95; O4 -1.47 -0.59 4.59; O5 2.02 0.89 2.94; Si(l) 0.12 -1.42 1.79; Si(l) -0.74 0.99 1.71; Si(l) 2.42 -0.44 1.91; Si(l) 1.74 2.28 1.98"}, "doubts": ["Some of these results are doubtful; see the notes after them."], "notes_on_the_results": {"doubts": ["MoO2Cl2* moves an atom of the slab or the layer by 1.11 Å, so it doesn't simply lie on the face as that was cut.", "In MoO2Cl2* one Mo–O bond is 2.46 Å, against another's 1.68, so that ligand has nearly left.", "On PET-MAD 51 of 64 starts of MoO2Cl2* on the clean face broke up, so it may split as it lands. Its state is only the lowest that stayed whole."]}, "run_times": ["a search for a fragment's layers with the learned potential PET-MAD (89 atoms): 1,412 s on 16 vCPUs (AMD EPYC).", "anneals by molecular dynamics, and relaxations with a learned potential, and not DFT (83 atoms): 107 s on one shared H100.", "relaxations with a learned potential, and not DFT, 2 runs (83 to 88 atoms): 2 to 18 s each on one shared H100.", "rev-vdW-DF2 relaxation of a slab in our DFT code, 10 runs (83 to 88 atoms): 49 to 813 s each on 16 vCPUs (AMD EPYC, Intel Xeon).", "rev-vdW-DF2 single point on a slab in our DFT code, with a search for lower electronic states, 5 runs (83 to 88 atoms): 40 to 967 s each on 16 vCPUs (AMD EPYC, Intel Xeon).", "a search for a fragment's poses with the learned potential PET-MAD (88 atoms): 710 s on 16 vCPUs (AMD EPYC).", "r²SCAN+rVV10 single point on a slab in our DFT code, with a search for lower electronic states, 2 runs (83 to 88 atoms): 264 to 503 s each on 16 vCPUs (AMD EPYC).", "optB88-vdW single point on a slab in our DFT code, with a search for lower electronic states, 2 runs (83 to 88 atoms): 102 to 542 s each on 16 vCPUs (AMD EPYC).", "RPBE single point on a slab in our DFT code, with a search for lower electronic states, 2 runs (83 to 88 atoms): 58 to 367 s each on 16 vCPUs (AMD EPYC, Intel Xeon).", "rev-vdW-DF2 force constants of an adsorbate by finite differences in our DFT code (88 atoms): 910 s on 16 vCPUs (AMD EPYC)."]}